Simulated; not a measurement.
{"formula": "TiTa2Be9", "space_group": "R-3m", "property": "relaxed structure and formation energy", "method": {"name": "r²SCAN", "program": "dft", "known_error": "On alloys and other crystals with few anions or none in our tests, it missed measured formation enthalpies by 0.05 eV per atom and volumes by 1.5% on average. Its competing phases and elements may have used any of our builds. Put on one zero, their energies agreed within 0.13 meV per atom in nine of ten, but about one magnetic run in fifty ended in another state."}, "notes": ["A learned potential took the relaxation's first steps, and DFT finished it. No distortion of lower symmetry was looked for, except any that an order of spins or orbitals brings, so the crystal may be unstable against one.", "The values with spin–orbit coupling rest on a further run, with no atom moved and the spins started along c. All the others leave it out.", "The hull is built from a list of measured and predicted phases of these elements, in the same method. Most of those were relaxed by a learned potential and then loosely by DFT, which in a few left the potential's cell as it was.", "In our tests the cohesive energies of 22 transition metals missed by 0.4 eV per atom on average, and a compound carries its elements' errors in proportion.", "The states at the Fermi level are averaged over about 0.1 eV.", "A label such as Be1 counts that element's sites, in the structure's order.", "The formation energy is relative to ω-Ti (lower in r²SCAN than its usual form), bcc Ta and hcp Be.", "Our list of phases has no other structure of this formula, so none was compared."], "caution": "Some of these results are doubtful; see the notes after them.", "values": {"formation_energy_eV_per_atom": -0.242, "energy_above_hull_meV_per_atom": 14, "cohesive_energy_eV_per_atom": 4.81, "band_gap_eV": 0.0, "states_at_fermi_level_per_eV_per_atom": 0.32, "unenhanced_sommerfeld_coefficient_mJ_per_K2_per_mol_of_atoms": 0.76, "density_g_per_cm3": 6.51, "volume_Å3_per_atom": 10.43, "magnetic_order": "antiferromagnetic", "kind_of_order_is_decided_in_this_method": false, "net_moment_μB_per_formula_unit": 0.0, "formation_energy_with_spin_orbit_eV_per_atom": -0.243, "band_gap_with_spin_orbit_eV": 0.0, "states_at_fermi_level_with_spin_orbit_per_eV_per_atom": 0.32, "dimensions_of_bonding": 3, "is_polar": false, "nearest_neighbours_Å": {"Be–Be": 2.16, "Ta–Be": 2.59, "Ti–Be": 2.62}, "neighbours": {"Ti": "18 Be (6 at 2.62 and 12 at 2.85 Å) and 2 Ta at 2.96 Å", "Ta": "12 Be (6 at 2.59, 3 at 2.64 and 3 at 2.68 Å), 3 Ta at 2.83 Å and 1 Ti at 2.96 Å", "Be1": "6 Be at 2.22 Å and 6 Ta at 2.68 Å [icosahedron]", "Be2": "9 Be (3 at 2.16, 3 at 2.18 and 3 at 2.62 Å) and 3 Ti at 2.62 Å", "Be3": "7 Be at 2.16 to 2.32 Å, 3 Ta (2 at 2.59 and 1 at 2.64 Å) and 2 Ti at 2.85 Å [icosahedron]"}, "lowest_mixture_of_other_formulas": [{"formula": "TaBe3", "space_group": "R-3m", "share_of_atoms": 0.667, "formation_energy_eV_per_atom": -0.264, "structure_is_from": "the Materials Project"}, {"formula": "TiBe3", "space_group": "R-3m", "share_of_atoms": 0.333, "formation_energy_eV_per_atom": -0.238, "structure_is_from": "the Materials Project"}], "energy_above_that_mixture_meV_per_atom": 14}, "structure": {"cell": {"a": 4.544, "c": 20.997}, "sites": [["Ti", "3a", 0, 0, 0], ["Ta", "6c", 0, 0, 0.1412], ["Be", "3b", 0, 0, 0.5], ["Be", "6c", 0, 0, 0.335], ["Be", "18h", 0.1633, 0.8367, 0.2511]], "relaxed_in": "r²SCAN", "before_relaxation": {"source": "a calculated one from the Open Quantum Materials Database", "space_group": "R-3m", "cell": {"a": 4.548, "c": 21.051}, "sites": [["Ti", "3a", 0, 0, 0], ["Ta", "6c", 0, 0, 0.1413], ["Be", "3b", 0, 0, 0.5], ["Be", "6c", 0, 0, 0.3349], ["Be", "18h", 0.1634, 0.8366, 0.2516]]}}, "notes_on_the_results": {"notes": ["The relaxed crystal is itself among the listed phases, one from OQMD.", "The magnetic order is undecided, since the lowest states are too close to rank with confidence. DFT often gives a metal weak moments that the real one lacks, so this one's may not be real."]}, "run_times": {"relaxation_and_ground_state": ["The learned potential PET-MAD, first guess at the structure, which DFT may not use (12 atoms): 17 s on 4 vCPUs (AMD EPYC).", "r²SCAN single point, 3 runs (12 atoms): from 3 s (256 k-points, light settings) to 5 s (256 k-points, spin-polarised, light settings) on 4 vCPUs (AMD EPYC), summing to 13 s.", "r²SCAN single point, 7 runs (spin-polarised): from 8 s (24 atoms, 128 k-points, light settings) to 30 s (48 atoms, 64 k-points, light settings) on 16 vCPUs (Intel Xeon), summing to 1.8 min.", "r²SCAN relaxation (12 atoms, 320 k-points, spin-polarised, 6 steps): 8 s on 16 vCPUs (Intel Xeon).", "r²SCAN single point with band energies (24 atoms, 432 k-points, bands at 282 k-points, spin-polarised): 41 s on 16 vCPUs (Intel Xeon).", "r²SCAN single point with density of states (24 atoms, 80 k-points, 640-point k-mesh for the density of states, spin-polarised): 29 s on 16 vCPUs (Intel Xeon).", "r²SCAN+SOC single point with density of states (24 atoms, 80 k-points, 640-point k-mesh for the density of states): 41 s on 16 vCPUs (AMD EPYC).", "Together these used 63 vCPU-minutes."]}}